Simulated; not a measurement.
{"formula": "SrMgCr(PO4)2", "space_group": "P-1", "property": "magnetic ordering temperature, exchange couplings and magnons", "method": {"name": "r²SCAN+U (U = 1 eV on Cr) fit to collinear orders' energies, with a classical Monte Carlo", "program": "The DFT code and UppASD 6.0.2", "known_error": "On oxides and fluorides with a U it was mostly too low, and came within a quarter of the measured ordering temperature for 7 of 9 in our first test but only 1 of 11 in a second, where it gave 0.1 to 2 times the measured one, and it was far too high for a ferromagnetic iodide."}, "notes": ["The couplings are from the energies of collinear orders, with the relaxed crystal held. 18 runs were made, in cells of up to 52 atoms. The k-meshes have 16 to 36 points.", "The Curie–Weiss temperature is much rougher than an ordering temperature, and can have the wrong sign where couplings compete.", "A coupling's neighbours are the number of such pairs that an atom of its first site has, on average.", "With the same couplings, quantum spins S would have mean-field and Curie–Weiss temperatures (S + 1)/S times as large as these classical ones.", "With a U the couplings and magnons may still be too strong. Classical spins order too low, which can hide that in the temperature.", "The remaining notes are on the crystal's structure and ground state.", "In our tests on oxides, the gap in r²SCAN with a U missed measured ones by 0.5 eV on average, and was about as often too wide as too narrow.", "r²SCAN+U can choose the wrong magnetic order, or give one to a crystal that really has none."], "caution": "Some of these results are doubtful; see the notes after them.", "structure": {"cell": {"a": 5.649, "b": 6.592, "c": 9.251, "alpha": 109.32, "beta": 102.17, "gamma": 98.69}, "sites": [["Sr", "2i", 0.2341, 0.2033, 0.4415], ["Mg", "2i", 0.5052, 0.4187, 0.1485], ["Cr", "2i", 0.1392, 0.8537, 0.0441], ["P", "2i", 0.1165, 0.5781, 0.2614], ["P", "2i", 0.3402, 0.0246, 0.7951], ["O", "2i", 0.121, 0.9311, 0.8486], ["O", "2i", 0.1303, 0.411, 0.0997], ["O", "2i", 0.1352, 0.4777, 0.7043], ["O", "2i", 0.1593, 0.8086, 0.2539], ["O", "2i", 0.2488, 0.9895, 0.6208], ["O", "2i", 0.3407, 0.5581, 0.3797], ["O", "2i", 0.4544, 0.1069, 0.1773], ["O", "2i", 0.4554, 0.2731, 0.904]], "relaxed_in": "r²SCAN+U (U = 1 eV on Cr)", "starting_structure": "a calculated one from the Materials Project"}, "values": {"neel_temperature_K": 9.2, "mean_field_temperature_K": 265, "curie_weiss_temperature_K": -261, "model_keeps_the_order": true, "magnon_bandwidth_meV": 14, "fastest_magnon_speed_km_per_s": 4.9, "mean_spins_with_what_they_induce_μB": {"Cr": 4.0}, "chief_couplings": [{"pair": "Cr–Cr", "distance_Å": 2.88, "neighbours": 1, "spins": "opposed", "J_meV": -65.6}, {"pair": "Cr–Cr", "distance_Å": 4.43, "neighbours": 1, "spins": "opposed", "J_meV": -1.1}, {"pair": "Cr–Cr", "distance_Å": 4.59, "neighbours": 1, "spins": "opposed", "J_meV": -1.1}, {"pair": "Cr–Cr", "distance_Å": 5.65, "neighbours": 2, "spins": "parallel", "J_meV": 0.28}, {"pair": "Cr–Cr", "distance_Å": 6.6, "neighbours": 1, "spins": "opposed", "J_meV": -0.04}, {"pair": "Cr–Cr", "distance_Å": 6.6, "neighbours": 2, "spins": "parallel", "J_meV": -0.02}]}, "ground_state": {"method": "r²SCAN+U", "program": "dft", "energy_above_hull_meV_per_atom": 30, "magnetic_order": "antiferromagnetic"}, "notes_on_the_results": {"notes": ["They are fitted to E = −Σ J e·e over pairs of unit vectors, so a positive J favours parallel spins. There are 7 couplings, out to 8.0 Å, which take in those of longer bonds. Of the couplings, 1 is too small to tell from none, and taken as none. The fit misses the energies by 0.00 meV per spin, where those energies span 68 meV per spin.", "All of one atom's couplings add up to: Cr +68.4 meV. In such a sum each counts as positive where it favours this order. In the model, parallel spins lie 68 meV per spin above this order, with the structure held.", "In the model this order is stable against every small turn, so no spiral, canting or other order lies lower.", "In one direction its order has next to no stiffness, since its layers or chains are hardly coupled or since couplings cancel, and a lone layer or chain of such spins never quite orders. So the Monte Carlo's figure is only an estimate: the temperature at which the order spreads across the finite sample that was simulated, or across one of its layers. Whether and where the real crystal orders would depend on its anisotropy and on quantum fluctuations, which are left out.", "The magnons are from linear spin-wave theory without anisotropy. The long waves' speed in the slowest direction couldn't be settled."]}, "run_times": {"this_property": ["r²SCAN+U single point, 18 runs (spin-polarised): from 12 s (26 atoms, 36 k-points) to 50 s (52 atoms, 3×3×3 k-mesh) on 16 vCPUs (AMD EPYC), summing to 9.1 min.", "UppASD, classical Heisenberg Monte Carlo temperature scan with the model's ground state and spin waves, 2 runs (2 spins and 8 couplings per cell, supercells of some thousands of spins): 63 s to 3.9 min each on 16 vCPUs (AMD EPYC).", "Together these used 3.7 vCPU-hours."]}}